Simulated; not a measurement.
{"formula": "Ba2YScO5", "space_group": "Cmc2_1", "property": "band gap under pressure", "method": {"name": "r²SCAN, from cells of slightly less and more volume with the shape and atoms relaxed, at 0 K", "program": "dft", "known_error": "In our tests of r²SCAN on nine mostly stiff crystals without moments, the gap's dE/d ln V was on average 1.0 eV from the measured one and its dE/dP 7 meV per GPa, though a soft crystal's error per GPa can be many times that."}, "notes": ["The remaining notes are on the crystal's structure and ground state.", "The gap in r²SCAN is typically 20 to 30% too narrow, by our tests."], "caution": "Some of these results are doubtful; see the notes after them.", "values": {"gap_slope_with_pressure_meV_per_GPa": -10.4, "gap_slope_with_log_volume_eV": 0.6, "least_direct_gap_slope_with_log_volume_eV": 1.32, "hydrostatic_bulk_modulus_GPa": 57.5}, "structure": {"cell": {"a": 3.592, "b": 14.091, "c": 11.772}, "sites": [["Ba", "4a", 0, 0.0973, 0], ["Ba", "4a", 0, 0.1484, 0.3824], ["Y", "4a", 0, 0.2147, 0.6642], ["Sc", "4a", 0, 0.4754, 0.23], ["O", "4a", 0, 0.0504, 0.6549], ["O", "4a", 0, 0.2772, 0.0373], ["O", "4a", 0, 0.3215, 0.2793], ["O", "4a", 0, 0.375, 0.686], ["O", "4a", 0, 0.4906, 0.8917]], "relaxed_in": "r²SCAN", "starting_structure": "a calculated one from the Alexandria database"}, "ground_state": {"method": "r²SCAN", "program": "dft", "energy_above_hull_meV_per_atom": 56, "band_gap_eV": 3.7, "magnetic_order": "none"}, "notes_on_the_results": {"notes": ["With 2% less and more volume (steps of 0.02 in ln V), and the shape and atoms relaxed, the pressure changes by +1.34 and −0.97 GPa, which is a bulk modulus of 57.5 GPa. Each 1% of volume changes a by 0.21%, b by −0.16% and c by 0.95%.", "The r²SCAN gap changes by −14 meV when squeezed and by +10 meV when stretched, so dE/d ln V is 0.60 eV and dE/dP is −10.4 meV per GPa.", "The least direct gap changes by −27 meV when squeezed and by +25 meV when stretched, so its dE/d ln V is 1.32 eV and its dE/dP is −23.0 meV per GPa.", "A slope of under 1 eV in the volume is within the method's error, so even its sign is unsure."]}, "run_times": {"this_property": ["r²SCAN relaxation in a fixed cell, 8 runs (18 atoms, 180 k-points): from 32 s (5 steps) to 78 s (6 steps) on 16 vCPUs (Intel Xeon), summing to 6.3 min.", "r²SCAN single point with band energies, 3 runs (18 atoms, 40 k-points): from 15 s (bands at 32 k-points) to 15 s (bands at 30 k-points) on 4 vCPUs (AMD EPYC), summing to 45 s.", "Together these used 1.7 vCPU-hours."]}}